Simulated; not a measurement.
{"property": "hyperfine couplings of a paramagnetic defect, as ESR and ENDOR would see them", "host": "rutile SnO₂", "formula": "SnO2", "defect": "Re on a site of Sn", "symbol": "Re_Sn", "charge": 2, "spin_S": "1/2", "method": "Every coupling is calculated by DFT, and not measured, in the plane-wave PAW program VASP 6.6.1 (a patched build), with the tensors as in Szász, Hornos, Marsman and Gali (Phys. Rev. B 88, 075202). Each is under its method's name: the screened hybrid HSE06; DD-PBE0, an unscreened hybrid with a share of 1/ε∞ = 0.243 of exact exchange (with ε∞ from r²SCAN in our DFT code); the meta-GGA r²SCAN; or the GGA PBEsol. With less exact exchange a trapped carrier tends to spread further. The cell has 120 sites, on r²SCAN's lattice from our DFT code, with the Γ point alone, a cutoff of 400 eV and the PAW files O, Re_pv and Sn_d_GW. The starting structure and the spin came from an earlier search over sites, shapes and spins, in r²SCAN and HSE06 in our DFT code. HSE06 relaxed it at that spin, aiming at forces under 0.05 eV/Å. Each method was then made self-consistent at that one structure and spin, from HSE06's orbitals. The contact term includes VASP's perturbative term for the core's polarisation at O and Re, which VASP finds with a GGA's potential in every method. It leaves out the frozen core's polarisation at Sn. No quadrupole coupling is given for Re, as the field gradient there depends too much on the PAW file or on spin–orbit coupling. The calculation is scalar-relativistic, with no spin–orbit coupling, and so has no g shift and no orbital term. It has no vibrations either. Nuclear spins, moments and abundances are from EasySpin's table, after Stone (IAEA INDC(NDS)-0658 and 0650).", "lab_check": "For transition-metal guests' own nuclei, the method missed its check against 28 measured couplings: HSE06's median error in a coupling's size was 39%, with 8 within 30%. DD-PBE0's was 39%, r²SCAN's 51% and PBEsol's 48%. Even the 16 d³ and d⁵ ions of V to Fe, which have little orbital moment, were all too small in size in HSE06, by 30 to 57%. The 5 d⁷ and d⁸ ions of Co, Ni and Cu, whose orbital term is left out, were all too large, by 15 to 216%. For nuclei other than transition-metal guests' own, the method passed its check against 73 measured couplings of 45 centres: HSE06's median error in a coupling's size was 7%, with 65 within 30%. DD-PBE0's was 7%, r²SCAN's 10% and PBEsol's 19%. HSE06's median error in 16 measured quadrupole couplings' sizes was 8%, and 58 of 71 centres had the point group of their source's model. Signs weren't checked, and many of the measured values were read from abstracts or from others' tables. Another 8 measured centres have no finished calculation.", "known_error": "In tests in HSE06 on a few centres, the largest coupling of the atom with the most spin changed by up to 7% in a cell twice as large (5 centres, in SiC, AlN, Si₃N₄ and HfO₂), by up to 3% with a higher cutoff and finer grids (9 centres), and by under 1% when relaxed further (10). In the first two of those tests, weaker couplings changed by up to 11% and 6%. All of those were at the Γ point. For five more centres in smaller cells of InGaZnO₄, In₂O₃ and ZnO, three of them at a mean-value point, the higher cutoff and finer grids changed none by over 4%. In narrower gaps the spin reaches further, and the errors are larger: for Se⁺ in Si, in PBEsol, 512 sites on a mesh changed the nearest Si's coupling by about 20%, and a weaker one by over a factor of two. Each PAW file was tested on a few small radicals or free ions, against all-electron X2C in PySCF in the same functional, with the coupling's operator by our own code. Each isotope below has VASP's error in a for the worst test with s-like spin, and for the worst with pure p or d spin, whose a comes from polarisation alone, where there was such a test. Those errors are percentages of the all-electron HSE06 value, and a positive one lies on the side away from zero. With p or d spin, much of r²SCAN's and PBEsol's difference from HSE06 in a is this error in the core's treatment, so b and the atoms' spins compare the functionals more fairly. The field gradients weren't tested in that way. Quadrupole couplings of B, Zn, Ga, Ge and In may be somewhat off. Searching 47 defects again, with three times the random moves, found a state that was over 0.1 eV lower at 5 of their 154 stable charges (3%), all in oxides.", "definitions": "Couplings are for H = S·A·I, with the state's whole spin S, and include the sign of the isotope's magnetic moment. The isotropic part a is the contact term. The axial part b is half of the dipolar principal value of largest size, so an axial tensor has a + 2b along its axis and a − b across it. At g = 2, 28.0 MHz splits a line by 1 mT. Vzz is the electric field gradient's principal value of largest size, and η is |Vxx − Vyy|/|Vzz|. In the methods other than HSE06, b and Vzz are from the principal values whose axes lie nearest to HSE06's. An atom's spin is the net spin, in electrons, of all the space that is nearer to it than to any other atom, so a vacancy's is shared among its neighbours. The parts by angular momentum are those within its PAW sphere, which misses much of a diffuse orbital and can take in some of a neighbour's. Places are in Å from the defect's middle. They and the axes are in the Cartesian frame of the primitive cell below. A small v is a vacancy.", "notes": ["Spin lies in the d shell of Re. Except in high-spin d⁵ and octahedral d³, the missing orbital term can change its couplings by up to a factor of three, or even their sign.", "No a is given for Re. ", "Re's b may be too large, through its PAW file."], "structure_in_HSE06": {"in_words": "One Re lies on a 6-fold site of Sn, with 6 O at 1.89 to 1.94 Å.", "atoms_as_element_x_y_z_spin": ["Re 0.00 0.00 0.00 0.77", "O -1.34 -1.34 0.00 -0.01", "O 1.34 1.34 0.00 -0.01", "O -0.88 0.88 -1.49 0.03", "O 0.88 -0.88 -1.49 0.03", "O -0.88 0.88 1.49 0.03", "O 0.89 -0.88 1.49 0.03"]}, "spin_on_all_atoms_by_element": {"HSE06": {"O": 0.17, "Re": 0.77, "Sn": 0.06}, "DD-PBE0": {"O": 0.17, "Re": 0.77, "Sn": 0.06}, "r²SCAN": {"O": 0.19, "Re": 0.74, "Sn": 0.07}, "PBEsol": {"O": 0.25, "Re": 0.66, "Sn": 0.09}}, "isotopes": {"¹⁸⁷Re": {"I": "5/2", "γ/2π_MHz/T": 9.817, "Q_barn": 2.07, "natural_abundance_percent": 62.6, "tests_on_radicals": {"with pure d spin": {"all_electron_a_in_HSE06_MHz": -1908, "VASP's_error_percent": {"HSE06": -3, "r²SCAN": 2, "PBEsol": 18}}}}, "¹¹⁹Sn": {"I": "1/2", "γ/2π_MHz/T": -15.966, "natural_abundance_percent": 8.59, "tests_on_radicals": {"with s-like spin": {"all_electron_a_in_HSE06_MHz": -4108, "VASP's_error_percent": {"HSE06": -2, "r²SCAN": -3, "PBEsol": 4}}, "with pure p spin": {"all_electron_a_in_HSE06_MHz": -1134, "VASP's_error_percent": {"HSE06": -9, "r²SCAN": -22, "PBEsol": 8}}, "VASP's_error_in_b_in_HSE06_percent": 0}}, "¹⁷O": {"I": "5/2", "γ/2π_MHz/T": -5.774, "Q_barn": -0.0256, "natural_abundance_percent": 0.038, "tests_on_radicals": {"with s-like spin": {"all_electron_a_in_HSE06_MHz": -275, "VASP's_error_percent": {"HSE06": 3, "r²SCAN": 15, "PBEsol": 6}}, "with pure p spin": {"all_electron_a_in_HSE06_MHz": -58.8, "VASP's_error_percent": {"HSE06": 5, "r²SCAN": 69, "PBEsol": 19}}, "VASP's_error_in_b_in_HSE06_percent": 2}}}, "about_the_shells": "No symmetry was imposed on the runs. The approximate point group has those of the crystal's operations that keep the nearby atoms within 0.07 Å (0.2 Å in a flexible network, if its bonds match), and the main spins and their couplings within 15%, in HSE06 or on a mesh if one was run. Spins and tensors are averaged over it, since the supercell and its k-point often have less symmetry than the defect. Where they split like nuclei by more than that, the group found is too low. A shell is the nuclei of one element that lie about as far from the defect's middle and whose principal values match within about 5% of the largest, by symmetry or by chance. Its values are their mean, and its place, neighbours and axis are those of one of them. Only the defect's own atoms, those with the most spin and the most strongly coupled are given, and none that lies nearly as close to the defect's image in the next cell. The values are for one frozen structure, whose spin can be gathered on fewer atoms than ESR finds. A real centre that hops or tunnels between like distortions shows their average, and one on another of the host's sites may differ.", "approximate_point_group": "D2h", "shells": [{"nucleus": "¹⁸⁷Re", "count": 1, "role": "the defect's own and the one with the most spin in HSE06", "place_Å": "0.00 0.00 0.00", "neighbours": "6 O at 1.89 to 1.94 Å", "spin_on_each_atom": {"HSE06": 0.768, "DD-PBE0": 0.765, "r²SCAN": 0.74, "PBEsol": 0.662}, "spin_in_its_sphere_in_HSE06": {"s": 0.012, "p": 0.008, "d": 0.797}, "axial_b_MHz": {"HSE06": -239, "DD-PBE0": -240, "r²SCAN": -211, "PBEsol": -213}, "axis_of_b_in_HSE06": "0.71 0.71 0.00"}, {"nucleus": "¹¹⁹Sn", "count": 2, "place_Å": "0.00 0.00 3.22", "from_the_nearest_atom_with_the_most_spin_Å": 3.22, "neighbours": "6 O at 2.04 to 2.14 Å", "spin_on_each_atom": {"HSE06": 0.021, "DD-PBE0": 0.021, "r²SCAN": 0.025, "PBEsol": 0.031}, "spin_in_its_sphere_in_HSE06": {"s": 0.019, "p": 0.012, "d": 0.004, "f": 0.001}, "isotropic_a_MHz": {"HSE06": -874, "DD-PBE0": -879, "r²SCAN": -1163, "PBEsol": -1487}, "axial_b_MHz": {"HSE06": -22.3, "DD-PBE0": -22.4, "r²SCAN": -21.9, "PBEsol": -24.2}, "principal_values_in_HSE06_MHz": [-919, -854, -849], "axis_of_b_in_HSE06": "0.00 0.00 1.00"}, {"nucleus": "¹¹⁹Sn", "count": 4, "place_Å": "2.42 -2.41 1.59", "from_the_nearest_atom_with_the_most_spin_Å": 3.76, "neighbours": "6 O at 2.04 to 2.17 Å", "spin_on_each_atom": {"HSE06": 0.003, "DD-PBE0": 0.003, "r²SCAN": 0.004, "PBEsol": 0.004}, "spin_in_its_sphere_in_HSE06": {"s": 0.002, "p": 0.002, "d": 0.001}, "isotropic_a_MHz": {"HSE06": -87.5, "DD-PBE0": -88.4, "r²SCAN": -107, "PBEsol": -86.3}, "axial_b_MHz": {"HSE06": -5.08, "DD-PBE0": -5.11, "r²SCAN": -5.25, "PBEsol": -5.52}, "principal_values_in_HSE06_MHz": [-97.6, -82.8, -81.9], "axis_of_b_in_HSE06": "-0.70 0.70 -0.17"}, {"nucleus": "¹⁷O", "count": 4, "place_Å": "0.89 -0.88 1.49", "from_the_nearest_atom_with_the_most_spin_Å": 1.94, "neighbours": "1 Re at 1.94 Å and 2 Sn at 2.14 to 2.17 Å", "spin_on_each_atom": {"HSE06": 0.035, "DD-PBE0": 0.035, "r²SCAN": 0.037, "PBEsol": 0.04}, "spin_in_its_sphere_in_HSE06": {"p": 0.004}, "isotropic_a_MHz": {"HSE06": -0.44, "DD-PBE0": -0.53, "r²SCAN": -6.37, "PBEsol": -4.02}, "core's_part_of_a_in_HSE06_MHz": 0.9, "axial_b_MHz": {"HSE06": -5.84, "DD-PBE0": -5.81, "r²SCAN": -5.34, "PBEsol": -4.95}, "principal_values_in_HSE06_MHz": [-12.1, 7.15, 3.65], "axis_of_b_in_HSE06": "0.60 -0.60 -0.53", "quadrupole_coupling_eQVzz/h_MHz": {"HSE06": 3.44, "DD-PBE0": 3.43, "r²SCAN": 3.25, "PBEsol": 3.29}, "η_in_HSE06": 0.46}, {"nucleus": "¹⁷O", "count": 4, "place_Å": "1.44 1.45 3.18", "from_the_nearest_atom_with_the_most_spin_Å": 3.78, "neighbours": "3 Sn at 2.05 to 2.10 Å", "spin_on_each_atom": {"HSE06": 0.011, "DD-PBE0": 0.011, "r²SCAN": 0.012, "PBEsol": 0.015}, "spin_in_its_sphere_in_HSE06": {"s": 0.001, "p": 0.009}, "isotropic_a_MHz": {"HSE06": -8.22, "DD-PBE0": -8.24, "r²SCAN": -10.3, "PBEsol": -14.2}, "core's_part_of_a_in_HSE06_MHz": 1.33, "axial_b_MHz": {"HSE06": -1.85, "DD-PBE0": -1.86, "r²SCAN": -2.03, "PBEsol": -2.34}, "principal_values_in_HSE06_MHz": [-11.9, -6.45, -6.28], "axis_of_b_in_HSE06": "0.70 0.70 0.15", "quadrupole_coupling_eQVzz/h_MHz": {"HSE06": 6.87, "DD-PBE0": 6.85, "r²SCAN": 6.61, "PBEsol": 6.76}, "η_in_HSE06": 0.21}, {"nucleus": "¹⁷O", "count": 2, "place_Å": "1.34 1.34 0.00", "from_the_nearest_atom_with_the_most_spin_Å": 1.9, "neighbours": "1 Re at 1.90 Å and 2 Sn at 2.21 Å", "spin_on_each_atom": {"HSE06": -0.013, "DD-PBE0": -0.013, "r²SCAN": -0.013, "PBEsol": -0.008}, "spin_in_its_sphere_in_HSE06": {"p": -0.018}, "isotropic_a_MHz": {"HSE06": 1.79, "DD-PBE0": 1.72, "r²SCAN": 1.03, "PBEsol": 0.08}, "core's_part_of_a_in_HSE06_MHz": -3.03, "axial_b_MHz": {"HSE06": 2.03, "DD-PBE0": 1.99, "r²SCAN": 1.92, "PBEsol": 1.48}, "principal_values_in_HSE06_MHz": [5.86, -1.37, 0.89], "axis_of_b_in_HSE06": "0.71 -0.71 0.00", "quadrupole_coupling_eQVzz/h_MHz": {"HSE06": 3.01, "DD-PBE0": 3.0, "r²SCAN": 2.87, "PBEsol": 2.86}, "η_in_HSE06": 0.52}, {"nucleus": "¹⁷O", "count": 4, "place_Å": "1.47 -3.30 0.00", "from_the_nearest_atom_with_the_most_spin_Å": 3.61, "neighbours": "3 Sn at 2.06 to 2.07 Å", "spin_on_each_atom": {"HSE06": 0.001, "DD-PBE0": 0.001, "r²SCAN": 0.001, "PBEsol": 0.001}, "isotropic_a_MHz": {"HSE06": -0.98, "DD-PBE0": -0.99, "r²SCAN": -0.97, "PBEsol": -0.46}, "core's_part_of_a_in_HSE06_MHz": 0.04, "axial_b_MHz": {"HSE06": -0.3, "DD-PBE0": -0.3, "r²SCAN": -0.3, "PBEsol": -0.34}, "principal_values_in_HSE06_MHz": [-1.57, -0.91, -0.45], "axis_of_b_in_HSE06": "0.32 0.95 0.00", "quadrupole_coupling_eQVzz/h_MHz": {"HSE06": 6.72, "DD-PBE0": 6.71, "r²SCAN": 6.46, "PBEsol": 6.61}, "η_in_HSE06": 0.07}, {"nucleus": "¹⁷O", "count": 4, "place_Å": "3.30 3.31 3.22", "from_the_nearest_atom_with_the_most_spin_Å": 5.67, "neighbours": "3 Sn at 2.04 to 2.07 Å", "spin_on_each_atom": {"HSE06": 0.001, "DD-PBE0": 0.001, "r²SCAN": 0.001, "PBEsol": 0.002}, "spin_in_its_sphere_in_HSE06": {"p": 0.001}, "isotropic_a_MHz": {"HSE06": -0.67, "DD-PBE0": -0.69, "r²SCAN": -1.04, "PBEsol": -2.46}, "core's_part_of_a_in_HSE06_MHz": 0.09, "axial_b_MHz": {"HSE06": -0.19, "DD-PBE0": -0.19, "r²SCAN": -0.23, "PBEsol": -0.32}, "principal_values_in_HSE06_MHz": [-1.05, -0.49, -0.48], "axis_of_b_in_HSE06": "0.71 0.71 -0.02", "quadrupole_coupling_eQVzz/h_MHz": {"HSE06": 6.65, "DD-PBE0": 6.64, "r²SCAN": 6.39, "PBEsol": 6.54}, "η_in_HSE06": 0.13}], "agreement_between_methods": {"about": "Each is against HSE06. The overlap is 1 − Σ|s − s′|/Σ(|s| + |s′|) over all atoms, and is 1 where their spins are the same. The counts and the mean are over the shells above that have a principal value of 5 MHz or more in HSE06, and the mean is of the changes' sizes, in the principal value whose axis lies nearest to that of HSE06's largest. DD-PBE0 has nearly HSE06's share of exact exchange in this host, so their agreement is little test.", "DD-PBE0": {"overlap_of_the_atoms'_spins": 1.0, "shells_with_the_same_sign_of_a": "5 of 5", "same_strongest_shell": true, "mean_change_in_the_largest_principal_value_percent": 1}, "r²SCAN": {"overlap_of_the_atoms'_spins": 0.97, "shells_with_the_same_sign_of_a": "5 of 5", "same_strongest_shell": true, "mean_change_in_the_largest_principal_value_percent": 26}, "PBEsol": {"overlap_of_the_atoms'_spins": 0.9, "shells_with_the_same_sign_of_a": "5 of 5", "same_strongest_shell": true, "mean_change_in_the_largest_principal_value_percent": 38}}, "host_crystal": {"space_group": "P4_2/mnm", "primitive_cell_Å": ["0.0000 0.0000 3.2007", "4.7596 0.0000 0.0000", "0.0000 4.7596 0.0000"], "supercell_matrix": [[-2, 2, -1], [2, -1, -2], [-2, -2, 1]], "nearest_image_Å": 12.4}, "run_times": ["a rough start in PBEsol or PBEsol+U, an HSE06 relaxation, and the couplings in HSE06 and then in the three other methods, in VASP (120 atoms): 8,834 s on 16 vCPUs (AMD EPYC)."]}